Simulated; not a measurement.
{"formula": "RbBrO4", "space_group": "Pnma", "property": "lattice thermal conductivity", "of": {"temperature_K": 600}, "method": {"name": "the phonons' Boltzmann equation with three-phonon, four-phonon and isotope scattering, and wave-like tunnelling between branches, on forces from r²SCAN", "program": "The DFT code, phono3py 4.13 and FourPhonon 1.3, with our own scripts for the force constants", "known_error": "In our tests near 300 K, some in PBEsol, crystals that were too anharmonic for this method or had imaginary modes came out at 0.3 to 4 times the measured value."}, "notes": ["The crystal is taken as perfectly ordered, and any mixing of its elements on one kind of site, as in a solid solution, would usually lower the conductivity, and greatly if their masses differ widely.", "An element's sites are numbered in the order in which the structure lists them.", "Wavevectors q are in the reciprocal axes of the conventional cell.", "The remaining notes are on the crystal's structure and ground state.", "The gap in r²SCAN is typically 20 to 30% too narrow, by our tests."], "caution": "Some of these results are doubtful; see the notes after them.", "values": {"conductivity_W_per_m_K": null}, "structure": {"cell": {"a": 9.371, "b": 6.01, "c": 7.705}, "sites": [["Rb", "4c", 0.1782, 0.25, 0.1606], ["Br", "4c", 0.0725, 0.25, 0.6853], ["O", "4c", 0.2061, 0.25, 0.5515], ["O", "4c", 0.4225, 0.25, 0.9187], ["O", "8d", 0.0824, 0.0308, 0.8085]], "relaxed_in": "r²SCAN", "starting_structure": "a calculated one from the Materials Cloud three-dimensional crystals database, as copied in the data set Massive Atomic Diversity"}, "ground_state": {"method": "r²SCAN", "program": "dft", "energy_above_hull_meV_per_atom": 253, "magnetic_order": "none"}, "notes_on_the_results": {"notes": ["The conductivity isn't settled, since at 600 K the calculated widths of its phonons are on average 66.0% of their frequencies, counting none as over 100%, and we trust this perturbation theory only up to 8%. Without four-phonon scattering, whose calculated rates are unsure once they are so high, the mean width would be 14.6%. The fitted force constants give no imaginary phonon.", "The solution itself came to 1.61 W/(m K), as a mean over directions. That and the figures below may be far off, and count as no values. In our tests, crystals that were too anharmonic mostly came out at 0.4 to 0.9 times their measured conductivities, but CuI at 4 times. The force constants were fitted to the forces in 58 randomly displaced supercells, with Born charges found by perturbation theory with r²SCAN.", "By direction, the solution came to 1.71 W/(m K) along a, 1.55 along b and 1.58 along c.", "The heat capacity is 2.09 MJ/(m³ K). In displacements as large as classical thermal motion's, the cubic forces are 24% of the harmonic ones. The strongest bonds set that figure, which says little of a loosely held atom. Over all the modes, most of which carry little heat, the phonons' widths are on average 66.0% of their frequencies, and would be 14.6% without four-phonon scattering. Four-phonon collisions make 79% of the scattering of those that carry the heat.", "Half of the heat is carried by phonons below 25 cm⁻¹, and nine tenths below 417, in a spectrum that reaches 931 and whose widest gap runs from 429 to 825. Half is carried by free paths of over 0.24 nm, in modes that hold 0.83% of the heat capacity. Half is carried by phonons that are faster than 1.2 km/s, and half by those that live longer than 0.31 ps. These medians follow whichever modes still carry the heat, so more scattering can raise them.", "By frequency, in steps of 50 cm⁻¹ from zero, the shares of the heat are 62, 12, 1, 0, 0, 0, 3, 4 and 17%, with 1% above 450. By branch, counted from the lowest at each wavevector, the first 6 carry 21, 20, 17, 1, 1 and 0%, and the other 66 together 40%.", "These are the 8 modes with the largest shares of the heat on this mesh of 245 wavevectors, each with its number of equivalent wavevectors, its frequency, speed and lifetime, and their joint share: branch 2 at q = (0, 0, 1/7), ×2, 10 cm⁻¹, 1.6 km/s, 2.4 ps, 4.8%; branch 3 at q = (0, 0, 1/7), ×2, 19 cm⁻¹, 3.0 km/s, 0.64 ps, 4.2%; branch 3 at q = (0, 1/7, 0), ×2, 21 cm⁻¹, 2.5 km/s, 0.56 ps, 3.8%; branch 1 at q = (1/5, 1/7, 1/7), ×8, 14 cm⁻¹, 1.3 km/s, 0.75 ps, 3.8%; branch 2 at q = (1/5, 0, 1/7), ×4, 16 cm⁻¹, 1.7 km/s, 0.88 ps, 3.7%; branch 3 at q = (1/5, 0, 1/7), ×4, 25 cm⁻¹, 2.4 km/s, 0.31 ps, 2.8%; branch 3 at q = (1/5, 0, 0), ×2, 19 cm⁻¹, 2.5 km/s, 0.46 ps, 2.7%; branch 2 at q = (0, 1/7, 1/7), ×4, 17 cm⁻¹, 1.7 km/s, 0.46 ps, 2.3%. The modes nearest Γ also stand for the longer waves that the mesh misses, so their shares, and those of the lowest frequencies, depend on the mesh. The four-phonon rates are sampled at random, so the lifetime and share of a mode that is scattered mostly that way can be far off.", "It would be 7% higher without four-phonon scattering, the same with one isotope of each element, and the same by relaxation times. Tunnelling between modes gives 99% of it, or 1.6 W/(m K), which is left out of the shares of the heat above. In grains of 100 nm, whose walls scatter every phonon, it is 1.61 W/(m K), or 100% as much. That includes 1.6 W/(m K) of tunnelling, which was calculated again with the walls' scattering added to the modes' widths. Of the heat in those grains, tunnelling aside, half is carried below 25 cm⁻¹ and nine tenths below 417, and the lowest three branches carry 57%. With tunnelling, the conductivity within such a grain is 1.71 W/(m K) along a, 1.55 along b and 1.58 along c. Tunnelling isn't calculated again for the mean values without four-phonon scattering and with one isotope of each element, but is held at 1.6 W/(m K).", "By the fitted force constants, the lowest optical mode at Γ is 36 cm⁻¹, moving the atoms mostly along b, with 48% of its kinetic energy on Rb, 40% on O (24% on O2 and 16% on O3) and 12% on Br; and the lowest mode of the waves that double the cell, at q = (0, 0, 1/2), is 23 cm⁻¹, moving the atoms mostly along b, with 38% of its kinetic energy on Rb, 32% on O (16% on O3 and 12% on O2) and 30% on Br. Under 40 cm⁻¹ the fit can be off by tens of cm⁻¹, and can hide a weak instability. A mode can be low because its atoms are heavy, so these shares needn't show which atom is held most loosely.", "At 600 K its phonons are strongly damped. Heat then also shifts their frequencies, which is left out, and can change the value by a third or more. The widths and the four-phonon share may be too high, and the conductivity too low, since the crystal has stiff bonds, with phonons up to 931 cm⁻¹, and where such bonds swing, as in a molecular ion, this method can overstate four-phonon scattering.", "A separate calculation of its harmonic spectrum, by frozen waves, found no imaginary mode at its own wavevectors."]}, "run_times": {"this_property": ["Drawing of randomly displaced supercells: 2 s on 4 vCPUs (AMD EPYC).", "r²SCAN single point, 58 runs: from 4 s (120 atoms, 1 k-point) to 42 s (120 atoms, 4 k-points) on 16 vCPUs, summing to 11 min.", "r²SCAN single point, 4 runs (72 atoms, 2 k-points): 14 to 16 s each on 4 vCPUs (Intel Xeon), summing to 58 s.", "r²SCAN DFPT permittivity and Born charges with their ground state (24 atoms, 24 k-points, further k-points of its own for the field's response): 8 s on 16 vCPUs (AMD EPYC).", "phono3py and FourPhonon, phonon Boltzmann transport with three-phonon scattering and randomly sampled four-phonon processes, after a fit of force constants to given forces (24 atoms, 245 three-phonon q-points): 5.2 min on 16 vCPUs (Intel Xeon).", "Together these used 4.4 vCPU-hours."]}}